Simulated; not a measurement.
{"formula": "Ti3PdO", "space_group": "Pm-3m", "property": "orbital make-up of the electronic states", "method": {"name": "r²SCAN, with Löwdin's projections of the states", "program": "our DFT code", "known_error": "In our tests on 61 crystals, our DFT code and VASP agreed within 0.05 eV on a centre and 1 point on a share nine times in ten, but another choice of orbitals often changes a share by 10 to 60% of itself, and typically moves a centre by 0.1 eV, or by 0.3 for an early metal's d and 0.7 for a metal's p."}, "notes": ["Our DFT code projects the states on free atoms' orbitals, made orthogonal by Löwdin's method, and our own script averages over energy, so counts and shares are approximate.", "A shell's centre is the mean energy of the middle 80% of its filled states, over all its element's atoms, and its marks are the means around their 10% and 90% points. Its count includes its share of the bonds, so a formally empty shell has one too.", "What a shell has below the lowest energy that is counted, as in the 2s bands of N, O and F, is left out, so its count can be short.", "Energies are from the Fermi level, and states are counted down to −12 eV. A shell may have gaps between its marks, so its centre is a mean and needn't be a level. Weight in a distant band can pull a mark far out, and the centre too.", "Densities of states are of both spins, and are converged to about 5%, except beside narrow peaks and in dips. Those at the Fermi level are averaged over about 0.1 eV, so beside a steep edge they take in its tail.", "The rest of the states lies in shells that aren't named, such as most elements' outer s, or in no orbital, as between the atoms. Most metals' empty p shells aren't projected on, so their neighbours' counts and shares take in part of that weight."], "caution": "The crystal's structure or ground state is in some doubt; see the notes after the results.", "structure": {"cell": {"a": 4.082}, "sites": [["Ti", "3c", 0, 0.5, 0.5], ["Pd", "1a", 0, 0, 0], ["O", "1b", 0.5, 0.5, 0.5]], "relaxed_in": "r²SCAN", "starting_structure": "a calculated one from the Alexandria database"}, "values": {"filled_shells": {"Ti 3d": {"electrons_per_atom": 2.8, "centre_eV": -1.8, "lower_mark_eV": -6.2, "upper_mark_eV": -0.2}, "Pd 4d": {"electrons_per_atom": 9.2, "centre_eV": -3.61, "lower_mark_eV": -4.1, "upper_mark_eV": -2.4}, "O 2p": {"electrons_per_atom": 4.9, "centre_eV": -8.1, "lower_mark_eV": -8.9, "upper_mark_eV": -7.1}}, "states_at_the_fermi_level_per_eV_per_atom": 0.76, "mean_states_per_eV_per_atom_in_ranges_from_the_fermi_level": {"−1.5 to 0 eV": 0.86, "−0.3 to 0 eV": 0.81, "0 to 0.3 eV": 0.67, "0 to 1.5 eV": 1.0}, "shares_at_the_fermi_level_percent": {"Ti 3d": 86, "Pd 4d": 7, "O 2p": 1, "the rest": 6}, "states_at_the_fermi_level_per_eV_per_atom_of_its_element": {"Ti 3d": 1.09, "Pd 4d": 0.28, "O 2p": 0.029}}, "ground_state": {"method": "r²SCAN", "program": "our DFT code", "energy_above_hull_meV_per_atom": 37, "magnetic_order": "ferromagnetic"}, "notes_on_the_results": {"notes": ["Within 1.5 eV of the Fermi level the density of states, per eV and atom and averaged over about 0.1 eV, is highest (1.26) at −1.00 eV. It stays above half of that from −1.33 to −0.43 eV. Within 1.5 eV of the Fermi level it is lowest (0.46) at the lower end of that range.", "The remaining notes are on the crystal's structure and ground state.", "Another structure of this formula, one from the Materials Project in space group I4/mcm, lies 17 meV per atom below the crystal.", "DFT often gives a metal weak moments that the real one lacks, so this one's may not be real."]}, "run_times": {"this_property": ["Our DFT code, r²SCAN single point with density of states (5 atoms, 9×9×9 k-mesh, 16×16×16 k-mesh for the density of states, spin-polarised): 31 s on 4 vCPUs (Intel Xeon)."]}}